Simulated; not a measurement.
{"formula": "Y3Pd3Al", "space_group": "Cmcm", "property": "orbital make-up of the electronic states", "method": {"name": "r²SCAN, with Löwdin's projections of the states", "program": "our DFT code", "known_error": "In our tests on 61 crystals, our DFT code and VASP agreed within 0.05 eV on a centre and 1 point on a share nine times in ten, but another choice of orbitals often changes a share by 10 to 60% of itself, and typically moves a centre by 0.1 eV, or by 0.3 for an early metal's d and 0.7 for a metal's p."}, "notes": ["Our DFT code projects the states on free atoms' orbitals, made orthogonal by Löwdin's method, and our own script averages over energy, so counts and shares are approximate.", "A shell's centre is the mean energy of the middle 80% of its filled states, over all its element's atoms, and its marks are the means around their 10% and 90% points. Its count includes its share of the bonds, so a formally empty shell has one too.", "Energies are from the Fermi level, and states are counted down to −12 eV, or −17 for Y 4d and Al 3p. A shell may have gaps between its marks, so its centre is a mean and needn't be a level. Weight in a distant band can pull a mark far out, and the centre too.", "Densities of states are of both spins, and are converged to about 5%, except beside narrow peaks and in dips. Those at the Fermi level are averaged over about 0.1 eV, so beside a steep edge they take in its tail.", "The rest of the states lies in shells that aren't named, such as most elements' outer s, or in no orbital, as between the atoms. Most metals' empty p shells aren't projected on, so their neighbours' counts and shares take in part of that weight.", "The d shell of Y is wide enough to take in part of the neighbours' states, so its weight in the filled states and at the Fermi level can be too high."], "structure": {"cell": {"a": 4.043, "b": 10.341, "c": 14.457}, "sites": [["Y", "4c", 0, 0.0112, 0.25], ["Y", "8f", 0, 0.289, 0.1043], ["Pd", "4c", 0, 0.7292, 0.25], ["Pd", "8f", 0, 0.4255, 0.5901], ["Al", "4a", 0, 0, 0]], "relaxed_in": "r²SCAN", "starting_structure": "a calculated one from the Alexandria database"}, "values": {"filled_shells": {"Y 4d": {"electrons_per_atom": 1.9, "centre_eV": -2.18, "lower_mark_eV": -4.5, "upper_mark_eV": -0.2}, "Pd 4d": {"electrons_per_atom": 9.3, "centre_eV": -3.61, "lower_mark_eV": -4.5, "upper_mark_eV": -2.5}, "Al 3p": {"electrons_per_atom": 2.4, "centre_eV": -2.58, "lower_mark_eV": -4.9, "upper_mark_eV": -0.2}}, "states_at_the_fermi_level_per_eV_per_atom": 0.53, "mean_states_per_eV_per_atom_in_ranges_from_the_fermi_level": {"−1.5 to 0 eV": 0.53, "−0.3 to 0 eV": 0.7, "0 to 0.3 eV": 0.68, "0 to 1.5 eV": 0.83}, "shares_at_the_fermi_level_percent": {"Y 4d": 54, "Al 3p": 18, "Pd 4d": 11, "the rest": 16}, "states_at_the_fermi_level_per_eV_per_atom_of_its_element": {"Y 4d": 0.67, "Pd 4d": 0.14, "Al 3p": 0.68}}, "ground_state": {"method": "r²SCAN", "program": "our DFT code", "energy_above_hull_meV_per_atom": 42, "magnetic_order": "none"}, "notes_on_the_results": {"notes": ["Within 1.5 eV of the Fermi level the density of states, per eV and atom and averaged over about 0.1 eV, is highest (1.14) at +1.40 eV. Within 1.5 eV of the Fermi level it is lowest (0.41) at −1.25 eV."]}, "run_times": {"this_property": ["Our DFT code, r²SCAN single point with density of states (14 atoms, 300 k-points, 1,445-point k-mesh for the density of states): 44 s on 16 vCPUs (Intel Xeon)."]}}